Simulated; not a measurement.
{"formula": "Y3ScAl4", "space_group": "P4/mmm", "property": "electric field gradients and quadrupole couplings", "method": {"name": "r²SCAN", "program": "dft", "known_error": "In our tests on 74 crystals, 83 quadrupole couplings of various elements lay typically 10% from the measured ones, and within 25% four times in five, though small ones can be far off."}, "notes": ["The gradients are for atoms at rest. Vzz is the tensor's principal value of largest size. A coupling is the size of eQVzz/h, for the isotope's tabulated quadrupole moment Q (Stone, IAEA, INDC(NDS)-0833, 2021). A site's number counts its element's sites in the structure's order."], "caution": "Some of these results are doubtful; see the notes after them.", "values": {"sites": {"Y1": {"Vzz_1e21_V_per_m2": -0.28, "asymmetry": 0.0}, "Y2": {"Vzz_1e21_V_per_m2": -0.87, "asymmetry": 0.0}, "Sc": {"Vzz_1e21_V_per_m2": 0.59, "asymmetry": 0.0, "isotope": "45Sc", "quadrupole_coupling_size_MHz": 3.16, "highest_NQR_line_MHz": 0.676}, "Al1": {"Vzz_1e21_V_per_m2": -0.38, "asymmetry": 0.0, "Vzz_axis": "along c", "isotope": "27Al", "quadrupole_coupling_size_MHz": 1.35, "highest_NQR_line_MHz": 0.406}, "Al2": {"Vzz_1e21_V_per_m2": -0.05, "asymmetry": 0.0, "Vzz_axis": "along c (towards a neighbouring Al)", "isotope": "27Al", "quadrupole_coupling_size_MHz": 0.184, "highest_NQR_line_MHz": 0.055}}}, "structure": {"cell": {"a": 3.537, "c": 14.27}, "sites": [["Y", "1a", 0, 0, 0], ["Y", "2g", 0, 0, 0.2597], ["Sc", "1b", 0, 0, 0.5], ["Al", "2h", 0.5, 0.5, 0.1302], ["Al", "2h", 0.5, 0.5, 0.3925]], "relaxed_in": "r²SCAN", "starting_structure": "a calculated one from the Alexandria database"}, "ground_state": {"method": "r²SCAN", "program": "dft", "energy_above_hull_meV_per_atom": 42, "magnetic_order": "none"}, "notes_on_the_results": {"notes": ["At Al2, a coarser mesh of k-points changes the gradient by 21%.", "By Löwdin's projections, Al1's p orbital along the axis of Vzz holds 0.79 electrons, and the two across it 0.76 each on average; Al2's p orbital along the axis of Vzz holds 0.79 electrons, and the two across it 0.81 each on average. These counts move charge from anions to cations, so they compare only between sites with like neighbours, and to about 0.03 electron. In our tests an imbalance of under 0.2 electron followed the gradient poorly.", "At Y1, Y2 and Sc, a coarser mesh of k-points may change the gradient by up to a quarter, or by 0.04 × 10²¹ V/m² where it is small."]}, "run_times": {"this_property": ["r²SCAN single point with electric field gradients (8 atoms, 2,048 k-points): 7 s on 16 vCPUs (AMD EPYC).", "r²SCAN single point with electric field gradients (8 atoms, 972 k-points): 14 s on 4 vCPUs (AMD EPYC).", "r²SCAN single point (8 atoms, 484 k-points): 10 s on 4 vCPUs (AMD EPYC).", "Together these used 3.5 vCPU-minutes."]}}